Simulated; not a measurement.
{"material": "amorphous SiO₂/largely crystalline HfO₂ with an oxide layer of 50% Gd and 50% Yb", "family": "dipole layers between amorphous silica and largely crystalline hafnia", "design": {"dopant": "Gd", "codopant": "Yb", "share": 50}, "added_cations_1e14_per_cm2": {"Gd": 3.63, "Yb": 3.63}, "method": "Learned potentials made this structure. NEP89 quenched the two films, and PET-MAD relaxed them, and then, with every mass set to 25 u, melted the middle of the stack at 5000 K, held it at 3200 K for 4.5 ps, cooled it to 1400 K in 9 ps and then to 100 K, and relaxed it. r²SCAN in VASP at 420 eV (PAW, Γ point, dipole correction) then relaxed it for up to 12 steps, towards 0.12 eV/Å. Atoms tagged 0 stayed where the potentials put them, and those tagged 2 moved as one body. A threshold shift is the vacuum step of a blank, which is the same stack with a layer of HfO₂, less this stack's. The learned potential is poor for open 4f shells, so it melted Y in place of Gd, and only the DFT relaxation tells the two apart. There Gd is trivalent, with its 4f electrons held in the core, so their levels are left out of the gap. The learned potential is poor for open 4f shells, so it melted Lu in place of Yb, and only the DFT relaxation tells the two apart. There Yb is trivalent, with its 4f electrons held in the core, so their levels are left out of the gap. Our DFT code has no PAW file of Eu, Gd or Yb with 4f in the core, so VASP calculated these cells. The undoped ones are our DFT code's.", "check_against_measurements": "This method missed its check: for six elements, differences between mean shifts were 0.32 V off, where 0.25 was allowed and predicting no change gives 0.44. That supports a large change's direction, and not its size. The other quantities are unchecked. Measured with Gd alone, in other stacks: about −0.35 V from a cap of unknown dose, though +0.11 V without the gate's silicon overlayer (Caraveo-Frescas et al., Applied Physics Letters, 2012). No measured shift was compared for Yb.", "limits": "There is no silicon channel, gate metal or fixed charge, and the layer was put at the interface by hand. The potentials have no explicit long-range electrostatics. PET-MAD's energies favour large dipoles more than r²SCAN's do, so it probably exaggerates differences between layers. The slab's free faces can set its gap. The melt's height is fixed by an assumed volume for each oxide, which the added thickness mostly repeats.", "note": "This is one small glass. Its step scatters from glass to glass by 0.6 to 1.2 V, depending on the layer, so only the mean of many is a prediction. A state's shares are of its weight inside VASP's PAW spheres, and another division would give other shares.", "zero_of_the_shifts": "The blank only adds HfO₂ to HfO₂, which should shift nothing, yet its vacuum step lies 0.26 ± 0.05 V from that of the stack with no layer, for an unknown cause. So the zero of these shifts is unsure by about that much, and those from the blank were mostly more negative than the measured ones.", "threshold_shift_of_all_cells_V": {"mean": -0.424, "standard_error": 0.083, "cells": 128, "mean_from_the_stack_with_no_layer": -0.159}, "r2SCAN": {"vacuum_step_hafnia_less_silica_eV": -0.838, "slab_gap_eV": 4.056, "highest_filled_state_shares": {"Si": 0.0, "O": 0.95, "Hf": 0.05, "Gd": 0.0, "Yb": 0.0}, "lowest_empty_state_shares": {"Si": 0.01, "O": 0.2, "Hf": 0.09, "Gd": 0.33, "Yb": 0.37}, "threshold_shift_V": -1.075, "largest_force_left_eV_per_angstrom": 0.533, "dopants": {"Gd": {"effective_coordination_number": 4.58, "oxygen_bond_angstrom": 2.236, "share_of_its_oxygens_on_Si": 0.67, "share_of_its_oxygens_on_Hf": 0.33}, "Yb": {"effective_coordination_number": 5.14, "oxygen_bond_angstrom": 2.166, "share_of_its_oxygens_on_Si": 0.56, "share_of_its_oxygens_on_Hf": 0.5}}, "Si_O_Si_bridges": 41, "oxygens_on_one_Si": 14, "O_O_bonds": 0}, "structure_from_the_learned_potentials": {"cell_angstrom": [10.5, 10.5, 29.0], "elements": "Si Si O O O O Si Si O Si Si Si O O Si O O O O O Si Si Si O Si Si O O Si Si O Si O O O O O Si Si O O O O O O O O O O O Si O Si O O O Si O O O Si O O O O O O O O Si Si O O O O O O O O Hf Hf O Hf Hf O O Hf O O Hf Hf O O O Hf O O O O O O O Hf O O Hf Hf Hf Hf O O Hf Hf O O O Hf Hf O O O O O O Hf O O Hf Hf O O O O Hf O O Hf O O O Hf O Hf O O O O Gd Gd O Yb Yb O Gd Yb O O O Yb O O O O Gd", "tags": "01010001011101111101010101100000111011110001101110110101101000011001101012222211222222211221121212121111111222211221222111212212121221111122111111111111111111111111", "positions_angstrom": [[0.085, 1.847, 6.282], [0.925, 7.969, 9.2], [5.733, 1.923, 8.945], [1.968, 4.707, 14.687], [9.48, 2.924, 5.651], [9.494, 8.159, 6.222], [8.336, 3.964, 6.278], [9.974, 8.622, 11.661], [6.788, 7.422, 5.992], [3.347, 4.329, 11.085], [6.821, 1.612, 10.118], [1.299, 0.96, 13.393], [6.843, 3.628, 5.703], [0.674, 6.514, 15.712], [4.421, 7.218, 11.063], [4.167, 4.039, 12.417], [3.352, 8.16, 11.822], [9.264, 10.118, 11.805], [8.656, 5.58, 6.173], [7.197, 8.948, 12.993], [0.212, 9.227, 6.573], [0.464, 3.252, 11.53], [4.4, 2.756, 8.55], [8.207, 5.408, 10.134], [8.275, 7.118, 6.654], [8.846, 6.752, 9.594], [0.791, 8.613, 10.693], [4.267, 8.167, 5.211], [3.259, 9.254, 5.961], [3.869, 7.798, 8.329], [1.657, 8.867, 5.85], [5.261, 3.991, 5.964], [6.739, 2.658, 11.467], [3.749, 5.826, 10.628], [8.788, 5.653, 16.15], [4.216, 2.88, 5.339], [4.789, 7.955, 9.665], [6.761, 7.38, 13.208], [3.022, 8.781, 13.26], [3.699, 3.303, 9.87], [1.594, 2.156, 5.733], [10.28, 0.24, 6.086], [2.362, 7.375, 8.757], [2.682, 7.463, 14.241], [1.909, 9.95, 13.148], [8.092, 7.309, 8.274], [8.264, 1.667, 9.423], [0.006, 0.947, 14.318], [6.99, 3.549, 13.932], [3.715, 9.208, 7.531], [6.494, 2.246, 13.102], [8.805, 7.846, 10.805], [5.203, 6.975, 5.89], [5.1, 1.719, 13.617], [8.313, 3.641, 7.858], [5.7, 6.959, 12.047], [7.707, 10.246, 12.186], [0.012, 2.103, 7.884], [10.426, 6.685, 9.137], [4.516, 6.73, 7.33], [3.172, 1.799, 6.01], [5.078, 5.465, 5.264], [3.427, 1.845, 7.621], [10.006, 3.842, 12.704], [10.072, 3.264, 10.132], [3.462, 0.288, 5.454], [4.916, 3.97, 7.576], [1.046, 1.784, 12.0], [6.746, 0.193, 10.942], [9.313, 2.744, 8.752], [2.175, 6.24, 15.22], [0.502, 9.185, 8.192], [7.962, 0.839, 17.994], [4.194, 4.295, 21.976], [1.718, 2.539, 23.734], [4.527, 6.044, 23.788], [9.777, 2.537, 23.789], [1.718, 6.042, 23.735], [4.42, 2.628, 16.172], [9.285, 6.074, 18.426], [3.084, 9.541, 22.261], [6.967, 9.543, 23.733], [5.672, 7.79, 23.363], [0.42, 4.287, 23.364], [4.194, 0.792, 21.977], [1.667, 7.792, 21.776], [0.42, 7.788, 23.363], [8.015, 4.269, 18.244], [5.263, 0.746, 18.067], [0.423, 0.788, 23.364], [8.335, 9.54, 22.261], [0.266, 5.956, 19.837], [5.476, 6.068, 19.872], [9.447, 0.789, 21.976], [4.089, 2.527, 18.261], [6.917, 7.788, 21.776], [5.479, 4.513, 17.841], [1.718, 9.54, 23.734], [0.275, 9.562, 19.806], [6.968, 6.043, 23.736], [8.892, 2.854, 16.223], [2.808, 2.561, 20.11], [6.609, 4.341, 19.691], [5.529, 2.612, 19.73], [8.052, 2.477, 20.089], [1.344, 7.781, 19.676], [1.474, 4.253, 19.649], [3.083, 6.044, 22.261], [5.67, 0.79, 23.364], [4.526, 9.54, 23.788], [6.965, 2.54, 23.733], [3.996, 9.591, 18.489], [9.308, 9.489, 18.32], [9.778, 6.038, 23.786], [1.667, 4.291, 21.778], [2.784, 7.772, 18.32], [8.334, 2.538, 22.262], [8.334, 6.039, 22.261], [4.524, 2.544, 23.789], [8.055, 9.57, 20.018], [9.079, 9.348, 16.193], [8.056, 6.415, 13.199], [9.444, 4.286, 21.977], [0.26, 2.576, 19.839], [3.084, 2.543, 22.261], [6.917, 0.79, 21.777], [2.759, 9.614, 20.13], [5.669, 4.292, 23.365], [9.287, 2.492, 18.422], [6.914, 4.292, 21.778], [8.051, 6.034, 20.108], [1.667, 0.793, 21.776], [9.445, 7.79, 21.974], [6.632, 7.785, 19.622], [2.467, 1.706, 14.282], [10.456, 7.751, 18.113], [6.66, 0.778, 19.59], [2.794, 5.973, 20.123], [4.196, 7.792, 21.974], [9.777, 9.538, 23.788], [1.386, 0.822, 19.632], [5.251, 7.749, 17.886], [3.984, 6.038, 18.417], [5.535, 9.496, 19.864], [3.736, 9.578, 16.494], [3.476, 6.146, 16.222], [10.248, 8.076, 13.129], [9.329, 7.546, 14.985], [7.078, 4.288, 16.22], [7.984, 7.708, 18.158], [10.47, 4.342, 15.751], [4.089, 0.668, 15.252], [10.44, 0.81, 17.998], [8.816, 0.807, 15.448], [4.627, 7.886, 15.743], [4.345, 9.346, 13.99], [7.59, 0.979, 13.33], [6.33, 7.227, 14.756], [3.636, 3.457, 14.305], [2.762, 0.906, 18.164], [2.865, 4.267, 18.167], [0.092, 4.259, 17.861], [1.743, 4.223, 11.304], [8.117, 4.6, 12.053]]}, "structure_after_r2SCAN": {"cell_angstrom": [10.5, 10.5, 29.0], "elements": "Si Si O O O O Si Si O Si Si Si O O Si O O O O O Si Si Si O Si Si O O Si Si O Si O O O O O Si Si O O O O O O O O O O O Si O Si O O O Si O O O Si O O O O O O O O Si Si O O O O O O O O Hf Hf O Hf Hf O O Hf O O Hf Hf O O O Hf O O O O O O O Hf O O Hf Hf Hf Hf O O Hf Hf O O O Hf Hf O O O O O O Hf O O Hf Hf O O O O Hf O O Hf O O O Hf O Hf O O O O Gd Gd O Yb Yb O Gd Yb O O O Yb O O O O Gd", "tags": "01010001011101111101010101100000111011110001101110110101101000011001101012222211222222211221121212121111111222211221222111212212121221111122111111111111111111111111", "positions_angstrom": [[0.085, 1.847, 6.282], [0.92, 7.965, 9.192], [5.733, 1.923, 8.945], [1.713, 4.873, 14.376], [9.48, 2.924, 5.651], [9.494, 8.159, 6.222], [8.336, 3.964, 6.278], [9.914, 8.613, 11.619], [6.788, 7.422, 5.992], [3.352, 4.388, 11.013], [6.809, 1.546, 10.079], [1.178, 0.912, 13.259], [6.843, 3.628, 5.703], [0.524, 6.694, 15.526], [4.474, 7.216, 10.955], [4.232, 4.161, 12.321], [3.468, 8.246, 11.66], [9.118, 10.066, 11.778], [8.656, 5.58, 6.173], [7.097, 8.842, 13.001], [0.212, 9.227, 6.573], [0.444, 3.291, 11.5], [4.4, 2.756, 8.55], [8.209, 5.359, 10.052], [8.275, 7.118, 6.654], [8.847, 6.718, 9.565], [0.739, 8.63, 10.664], [4.267, 8.167, 5.211], [3.259, 9.254, 5.961], [3.869, 7.798, 8.329], [1.657, 8.867, 5.85], [5.261, 3.991, 5.964], [6.633, 2.603, 11.383], [3.707, 5.874, 10.506], [8.494, 5.961, 15.923], [4.216, 2.88, 5.339], [4.877, 7.959, 9.581], [6.671, 7.255, 13.164], [3.018, 8.895, 13.05], [3.666, 3.314, 9.843], [1.594, 2.156, 5.733], [10.28, 0.24, 6.086], [2.362, 7.375, 8.757], [2.572, 7.572, 13.962], [1.878, 9.998, 12.858], [8.092, 7.309, 8.274], [8.28, 1.655, 9.438], [-0.166, 0.719, 14.081], [6.824, 3.537, 13.778], [3.715, 9.208, 7.531], [6.27, 2.243, 12.988], [8.766, 7.789, 10.787], [5.203, 6.975, 5.89], [4.866, 1.772, 13.52], [8.313, 3.641, 7.858], [5.753, 6.856, 11.888], [7.558, 10.163, 12.16], [0.012, 2.103, 7.884], [10.43, 6.672, 9.119], [4.516, 6.73, 7.33], [3.172, 1.799, 6.01], [5.078, 5.465, 5.264], [3.427, 1.845, 7.621], [9.97, 3.841, 12.691], [10.056, 3.331, 10.111], [3.462, 0.288, 5.454], [4.916, 3.97, 7.576], [0.982, 1.805, 11.9], [6.67, 0.101, 10.853], [9.313, 2.744, 8.752], [1.967, 6.385, 14.927], [0.502, 9.185, 8.192], [7.391, 1.119, 17.644], [3.505, 4.525, 21.556], [1.028, 2.769, 23.314], [3.837, 6.274, 23.368], [9.087, 2.767, 23.368], [1.028, 6.272, 23.314], [3.984, 2.918, 15.919], [8.708, 6.322, 18.088], [2.394, 9.771, 21.841], [6.277, 9.773, 23.312], [4.982, 8.02, 22.942], [-0.269, 4.517, 22.943], [3.505, 1.022, 21.557], [0.977, 8.022, 21.355], [-0.27, 8.018, 22.942], [7.509, 4.533, 17.87], [4.681, 0.886, 17.501], [-0.267, 1.018, 22.944], [7.645, 9.77, 21.841], [-0.346, 6.236, 19.475], [4.856, 6.3, 19.579], [8.757, 1.019, 21.556], [3.452, 2.732, 17.899], [6.227, 8.018, 21.355], [5.025, 4.906, 17.479], [1.028, 9.77, 23.314], [-0.365, 9.798, 19.402], [6.279, 6.273, 23.315], [8.592, 3.182, 15.927], [2.16, 2.77, 19.699], [6.037, 4.59, 19.269], [4.918, 2.817, 19.246], [7.397, 2.743, 19.691], [0.724, 8.019, 19.261], [0.879, 4.492, 19.263], [2.394, 6.274, 21.841], [4.98, 1.02, 22.943], [3.836, 9.771, 23.368], [6.275, 2.77, 23.313], [3.363, 9.756, 18.105], [8.658, 9.737, 17.986], [9.088, 6.268, 23.366], [0.977, 4.521, 21.358], [2.219, 7.958, 17.981], [7.644, 2.768, 21.842], [7.644, 6.269, 21.84], [3.834, 2.774, 23.369], [7.39, 9.825, 19.637], [8.404, 9.635, 15.952], [8.001, 6.35, 13.243], [8.755, 4.516, 21.557], [-0.353, 2.788, 19.479], [2.394, 2.773, 21.841], [6.227, 1.02, 21.356], [2.092, 9.839, 19.718], [4.979, 4.522, 22.944], [8.713, 2.774, 18.069], [6.224, 4.522, 21.358], [7.401, 6.257, 19.72], [0.977, 1.023, 21.356], [8.755, 8.02, 21.554], [6.003, 8.025, 19.267], [2.238, 1.68, 14.24], [9.867, 8.014, 17.649], [6.037, 1.014, 19.158], [2.148, 6.178, 19.734], [3.506, 8.023, 21.554], [9.087, 9.768, 23.368], [0.756, 1.046, 19.22], [4.706, 7.988, 17.618], [3.444, 6.244, 18.102], [4.894, 9.775, 19.466], [3.164, 9.609, 16.122], [3.221, 6.3, 15.962], [10.226, 8.049, 13.06], [9.254, 7.888, 14.972], [6.637, 4.691, 15.787], [7.403, 7.947, 17.84], [10.146, 4.626, 15.471], [3.959, 0.793, 15.255], [9.86, 1.065, 17.57], [8.639, 1.122, 15.21], [4.387, 8.002, 15.514], [4.305, 9.469, 13.854], [7.333, 0.937, 13.235], [5.982, 6.928, 14.601], [3.292, 3.495, 14.023], [2.197, 1.1, 17.77], [2.345, 4.478, 17.812], [-0.39, 4.506, 17.593], [1.759, 4.238, 11.345], [8.052, 4.565, 11.984]]}, "run_times": ["melt and quench of 2 cells with the learned potential PET-MAD, 64 runs (164 atoms): 2,868 to 4,470 s each on 4 vCPUs (AMD EPYC, Intel Xeon).", "r²SCAN relaxation in VASP, 128 runs (164 atoms): 917 to 5,126 s each on 16 vCPUs (AMD EPYC, Intel Xeon).", "HSE06 single point in VASP, 4 runs (164 atoms): 1,371 to 2,022 s each on 16 vCPUs (AMD EPYC, Intel Xeon)."]}